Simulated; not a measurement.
{"formula": "Bi2O3", "space_group": "P31c", "property": "quasiparticle band gap", "method": {"name": "G₀W₀ from r²SCAN, without phonons or spin–orbit coupling, but for the values that name the coupling", "program": "dft", "known_error": "In our tests on nine simple compounds of Tl, Pb or Bi, G₀W₀ from r²SCAN was 0.3 eV too wide on average with spin–orbit coupling."}, "notes": ["For the gap with spin–orbit coupling, each band edge is moved as the coupling moves it in r²SCAN.", "The DFT code gives the quasiparticle levels, and our own scripts extrapolate them in plane waves and k-points and interpolate them onto a denser mesh of k-points."], "structure": {"cell": {"a": 7.803, "c": 6.087}, "sites": [["Bi", "2b", "1/3", "2/3", 0], ["Bi", "6c", 0.1435, 0.3413, 0.4979], ["O", "6c", 0.0807, 0.4922, 0.8005], ["O", "6c", 0.116, 0.867, 0.1173]], "relaxed_in": "r²SCAN", "starting_structure": "a calculated one from the Materials Project"}, "values": {"band_gap_eV": 2.82, "gap_type": "direct", "valence_top_at": "Γ", "conduction_bottom_at": "Γ", "least_direct_gap_eV": 2.82, "numerical_error_eV": 0.08, "quasiparticle_weight_at_valence_top": 0.76, "quasiparticle_weight_at_conduction_bottom": 0.82, "gap_between_the_same_states_in_r²SCAN_eV": 2.11, "gap_between_the_same_states_with_bare_exchange_eV": 8.8, "band_gap_with_spin_orbit_eV": 2.7, "least_direct_gap_with_spin_orbit_eV": 2.7}, "measured": ["Measured on Bi2O3 (phase not stated): band gap 2.8 eV (n-type).", "Measured on Bi2O3 (β, tetragonal, P-421c): band gap 2.58 eV.", "Measured on Bi2O3 (P21/c): band gap 2.9 eV."], "ground_state": {"method": "r²SCAN", "program": "dft", "energy_above_hull_meV_per_atom": 35, "band_gap_eV": 2.11, "band_gap_with_spin_orbit_eV": 1.99, "magnetic_order": "none"}, "notes_on_the_results": {"notes": ["On 24 k-points, with the screening and the empty bands cut off at 100 eV, G₀W₀'s gap is an unconverged 2.39 eV. Extrapolating the mesh, from 12 and 24 points, changes that by 0.00 eV. Extrapolating the basis, by runs with harder PAW files and cutoffs of up to 260 eV on a coarser mesh, and by a remainder that is fitted to higher cutoffs in small cells, changes it by +0.43 eV. The numerical error is about ±0.08 eV, mostly from the basis.", "The remaining notes are on the crystal's structure and ground state.", "The crystal lies 35 meV per atom above another structure of this formula, a measured one (COD 1526458) in space group P2_1/c."]}, "run_times": {"this_property": ["G₀W₀@r²SCAN quasiparticle energies with their ground state, 4 runs (20 atoms): from 16 s (2 k-points, 825 bands, 100 eV screening cutoff) to 75 s (2 k-points, 1,673 bands, 165 eV screening cutoff) on 4 vCPUs (AMD EPYC), summing to 3.1 min.", "G₀W₀@r²SCAN quasiparticle energies with their ground state, 2 runs (20 atoms): 40 s (24 k-points, 825 bands, 100 eV screening cutoff) and 52 s (2 k-points, 3,183 bands, 260 eV screening cutoff) on 16 vCPUs (AMD EPYC).", "r²SCAN single point with band energies, 2 runs (20 atoms, 36 k-points): 11 s (bands at 1 k-point) and 13 s (bands at 6 k-points) on 4 vCPUs (AMD EPYC).", "r²SCAN+SOC single point with band energies (20 atoms, 36 k-points, with a search for the band edges over many further k-points): 23 s on 16 vCPUs (AMD EPYC).", "Together these used 45 vCPU-minutes."]}}